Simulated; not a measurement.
{"formula": "CsNaSiS3", "space_group": "P-1", "property": "Bader charges", "method": {"name": "r²SCAN+rVV10, with Bader's analysis of the density", "program": "our DFT code", "known_error": "In our tests on over 100 crystals, our DFT code's and VASP's mean charges of an element differed by 0.01 e in the median, and by about 0.3 e at most, in perchlorates, where our DFT code's match a calculation with all the electrons."}, "notes": ["A Bader charge is not an oxidation state: in a salt it's usually smaller, and in an alloy it also counts how the atoms share the space.", "Our own script averages the atoms' charges, and gives any maximum of the density on a bond between two like atoms of a non-metal or metalloid to those atoms.", "The remaining notes are on the crystal's structure and ground state.", "The gap in r²SCAN+rVV10 is typically 20 to 30% too narrow, by our tests."], "caution": "The crystal's structure or ground state is in some doubt; see the notes after the results.", "values": {"mean_charges_e": {"Cs": 0.82, "Na": 0.86, "Si": 2.69, "S": -1.46}, "mean_basin_volumes_Å3": {"Cs": 38.1, "Na": 10.0, "Si": 5.9, "S": 36.6}}, "structure": {"cell": {"a": 7.091, "b": 7.195, "c": 7.298, "alpha": 84.17, "beta": 77.81, "gamma": 64.22}, "sites": [["Cs", "2i", 0.2199, 0.4203, 0.1923], ["Na", "2i", 0.4379, 0.7878, 0.3903], ["Si", "2i", 0.1385, 0.9313, 0.8093], ["S", "2i", 0.2052, 0.1357, 0.6174], ["S", "2i", 0.2073, 0.9526, 0.0856], ["S", "2i", 0.2745, 0.6269, 0.7231]], "relaxed_in": "r²SCAN+rVV10", "starting_structure": "a calculated one from the Open Quantum Materials Database"}, "ground_state": {"method": "r²SCAN+rVV10", "program": "our DFT code", "energy_above_hull_meV_per_atom": 13, "magnetic_order": "none"}, "notes_on_the_results": {"notes": ["The remaining notes are on the crystal's structure and ground state.", "The crystal's relaxation moved far from the starting structure."]}, "run_times": {"this_property": ["Our DFT code, r²SCAN+rVV10 single point with Bader charges (12 atoms, 140 k-points): 18 s on 16 vCPUs (Intel Xeon)."]}}